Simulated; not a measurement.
{"formula": "Mn5As", "space_group": "Cmmm", "property": "magnetocrystalline anisotropy and orbital moments", "method": {"name": "r²SCAN with spin–orbit coupling, in the projected form, by second variation, summed by tetrahedra", "program": "dft", "known_error": "On 20 ferromagnetic metals in our tests, given their measured structures and orders, it had the measured easy direction for 16 and the anisotropy constant within a factor of two for 10, but another order can reverse its sign. r²SCAN has no unique form for spins that can tilt. On 60 random magnets with small cells, in the DFT code but with smearing, older PAW data and coarser k-meshes, the spin–orbit part in its multicollinear form, which we trust less, differed from the projected form's by a median of 21%, and had the other sign for 6. In the projected form, second variation came within 10% of self-consistent runs for 56 of the 58 of those that had both."}, "notes": ["The anisotropy is for 0 K, and includes the dipolar energy. We haven't tested the orbital moments against measurements.", "The remaining notes are on the crystal's structure and ground state.", "A non-collinear magnetic order, of which none was calculated, may be lower.", "r²SCAN can give a metal moments that are too large, or that the real one lacks, and can choose the wrong order.", "r²SCAN's large moments on Mn made several metals' volumes over 5% too large in our tests."], "caution": "Some of these results are doubtful; see the notes after them.", "structure": {"cell": {"a": 3.931, "b": 11.192, "c": 3.921}, "sites": [["Mn", "2a", 0, 0, 0], ["Mn", "4i", 0, 0.3331, 0], ["Mn", "4j", 0, 0.1681, 0.5], ["As", "2c", 0.5, 0, 0.5]], "relaxed_in": "r²SCAN", "starting_structure": "a calculated one from the Alexandria database"}, "values": {"anisotropy_constant_MJ_per_m3": 0.066, "anisotropy_energy_meV_per_magnetic_atom": 0.0071, "easy_axis": "c", "hard_axis": "b", "direction_is_clear_of_the_k_point_error": false, "spin_magnetisation_T": 0.4, "orbital_moments_μB": {"spins along c": {"Mn1": 0.014, "Mn2": 0.01, "Mn3": 0.009}, "spins along a": {"Mn1": 0.014, "Mn2": 0.01, "Mn3": 0.009}}}, "ground_state": {"method": "r²SCAN", "program": "dft", "energy_above_hull_meV_per_atom": 80, "magnetic_order": "ferrimagnetic", "kind_of_order_is_decided_in_this_method": false}, "notes_on_the_results": {"notes": ["In the calculated order, spins are opposed in all of the Mn3–Mn3 pairs at 2.69 Å and in all of the Mn2–Mn3 pairs at 2.69 Å. An element's sites are numbered as they come in the structure. The real crystal's pattern can be another.", "Spin–orbit coupling is added to the collinear state by second variation. In r²SCAN the spin moments within atomic spheres are Mn1 3.49; Mn2 3.49 and −3.80; Mn3 3.54 and −3.79 μB.", "The easiest direction comes out as c. Spins along a cost 0.0071 meV per magnetic atom more, and along b, the hardest, 0.1640. The barrier between the first two is K = 0.066 MJ/m³, to within about 0.034 from the k-points and how they are summed. K is too near its error, so which direction is easier isn't settled.", "In meV per magnetic atom, the energy along a less that along c is made of +0.0073 from spin–orbit coupling in second variation with smearing, +0.0010 from removing the smearing and −0.0011 from the dipolar fields between the atoms (without a sample's shape). Half the change in each element's spin–orbit energy is Mn +0.0050, As +0.0020. That splits what two elements cause together equally between them, and would add up to the first part if second order were exact.", "Orbital moments are means over a site's atoms, projected on orthogonalised (Löwdin) atomic orbitals, in second variation, and positive where parallel to the atom's spin.", "The anisotropy field 2|K|/M would be 0.42 T and the hardness 0.72, but no field, magnetic hardness or energy product is given as a value, since K's sign isn't settled.", "The dipolar part is summed over the spin density of the run without spin–orbit coupling. It leaves out each atom's field on itself, taking an atom to be all the points that lie nearest to it.", "In its projected form, r²SCAN sees the spin density only along the direction that is being tested, so a tilt of the spins away from that direction has no exchange field.", "The finest k-mesh has 4,800 points. The directions' energies are summed on it by tetrahedra, which have no smearing but converge more slowly with the k-mesh. The density, the spin and orbital moments and the elements' shares have a Gaussian smearing of 0.1 eV. The PAW data and the cutoff, of 528 eV, are the defaults of the DFT code.", "The remaining notes are on the crystal's structure and ground state.", "The magnetic order is undecided, since most of the net moment is that of Mn spins, alone or in chains or layers, on which the other spins' couplings largely cancel, and no order was obtained that differs only in that these alternate.", "In its magnetic order, a distortion shifts atoms by up to 0.07 Å, which is averaged out in the structure that is given."]}, "run_times": {"this_property": ["r²SCAN single point (6 atoms, 600 k-points, spin-polarised): 19 s on 4 vCPUs (Intel Xeon).", "NumPy and SciPy, dipolar sum over the spin density: 2 s on 4 vCPUs (Intel Xeon).", "r²SCAN single point with force-theorem magnetic anisotropy, continued from the converged state (6 atoms, 600 k-points, 4,800-point k-mesh for the non-self-consistent bands, spin-polarised): 2.8 min on 4 vCPUs (Intel Xeon).", "Together these used 13 vCPU-minutes."]}}